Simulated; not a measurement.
{"formula": "MgIn2Te2Se2", "space_group": "C2", "property": "dielectric response", "method": {"name": "r²SCAN perturbation theory for the field, and r²SCAN+rVV10 finite displacements for the vibrations, at 0 K", "program": "dft", "known_error": "In our tests against measurements, in r²SCAN, electronic permittivities of main-group and closed-shell compounds were typically 4% too high (65 crystals), and static ones under 20 were 4% off (85, mostly measured at room temperature)."}, "notes": ["The indices and the reflectance, at normal incidence, hold well below the gap and above the vibrations, and the polarisability is by Clausius and Mossotti's relation. A single permittivity is a mean over directions, and the single index and the reflectance follow from the mean electronic permittivity. The principal indices are listed lowest first, and the birefringence is their spread.", "Tensors have x along a and y in the plane of a and b, and a Born tensor is that of the atom at its site's listed position, with a row for each direction of the field. An element's sites are numbered in the structure's order.", "The listed frequencies are harmonic, at Γ and transverse, with each degenerate set given once. Stability away from Γ wasn't calculated.", "The static permittivity is for a cell that keeps its shape, so it leaves out any part from a piezoelectric strain.", "The values leave out spin–orbit coupling.", "The remaining notes are on the crystal's structure and ground state.", "The gap in r²SCAN+rVV10 is typically 20 to 30% too narrow, by our tests.", "With spin–orbit coupling a gap in r²SCAN+rVV10 is usually too narrow, so it needn't be nearer the real one than the gap without."], "structure": {"cell": {"a": 8.548, "b": 11.88, "c": 6.066, "beta": 133.76}, "sites": [["Mg", "2a", 0, 0, 0], ["In", "2a", 0, 0.5098, 0], ["In", "2b", 0, 0.2686, 0.5], ["Te", "4c", 0.225, 0.6492, 0.5089], ["Se", "4c", 0.2443, 0.8795, 0.9829]], "relaxed_in": "r²SCAN+rVV10", "starting_structure": "a calculated one, made by putting other elements into a structure from the Materials Project or the Crystallography Open Database and relaxing it with the learned potential PET-OMat"}, "values": {"static_permittivity": 9.78, "electronic_permittivity": 6.8, "ionic_permittivity": 2.98, "refractive_index": 2.61, "principal_refractive_indices": [2.556, 2.596, 2.669], "birefringence": 0.113, "reflectance_below_the_gap": 0.199, "electronic_polarisability_Å3_per_formula_unit": 35.0, "static_permittivity_tensor": [[9.62, 0, -0.19], [0, 10.1, 0], [-0.19, 0, 9.6]], "electronic_permittivity_tensor": [[7.12, 0, -0.05], [0, 6.74, 0], [-0.05, 0, 6.54]], "born_charges_e": [{"site": "Mg", "mean": 1.99, "tensor": [[2.1, 0, -0.34], [0, 1.78, 0], [0.56, 0, 2.08]]}, {"site": "In1", "mean": 2.74, "tensor": [[2.6, 0, 0.54], [0, 2.9, 0], [-0.71, 0, 2.71]]}, {"site": "In2", "mean": 2.71, "tensor": [[2.66, 0, -0.45], [0, 2.93, 0], [0.45, 0, 2.55]]}, {"site": "Te", "mean": -1.64, "tensor": [[-1.3, -0.81, -0.08], [-0.43, -1.65, -0.02], [-0.25, 0.01, -1.97]]}, {"site": "Se", "mean": -2.08, "tensor": [[-2.38, -0.06, 0.2], [-0.18, -2.15, 0.64], [0.1, 0.5, -1.7]]}], "infrared_active_frequencies_cm-1": [54, 60, 69, 71, 82, 83, 111, 144, 152, 169, 179, 181, 191, 196, 199, 230, 268, 269], "permittivity_that_each_adds": [0.02, 0.1, 0.03, 0.17, 0.13, 0.22, 0.05, 0.0, 0.08, 0.36, 0.22, 0.27, 0.14, 0.21, 0.22, 0.29, 0.29, 0.19], "other_optical_frequencies_cm-1": [], "highest_polar_longitudinal_frequency_cm-1": 287}, "ground_state": {"method": "r²SCAN+rVV10", "program": "dft", "energy_above_hull_meV_per_atom": 41, "magnetic_order": "none"}, "notes_on_the_results": {"notes": ["Of the 2.98 that the ions add to the mean permittivity, 0.36 comes from the vibration at 169 cm⁻¹ (kinetic energy 55% In and 44% Te), 0.29 from that at 230 cm⁻¹ (87% Mg) and 0.29 from that at 268 cm⁻¹ (84% Mg and 15% Se). The lowest vibration that adds 0.1 or more is at 60 cm⁻¹ (45% In, 30% Se and 22% Te), and adds 0.10. The polar vibrations' mean frequency, weighted by what each adds and taken over inverse squares, is 128 cm⁻¹.", "The lowest optical vibration's kinetic energy is 43% Te, 31% In and 20% Se, and the highest one's 83% Mg and 11% Se."]}, "run_times": {"this_property": ["r²SCAN+rVV10 finite-difference Γ-point phonons with their ground state (7 atoms, 75 k-points): 67 s on 16 vCPUs (AMD EPYC).", "r²SCAN DFPT permittivity and Born charges with their ground state (7 atoms, 75 k-points, 360-point k-mesh for the density and further k-points of its own for the field's response): 89 s on 16 vCPUs (AMD EPYC).", "Together these used 42 vCPU-minutes."]}}